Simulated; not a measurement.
{"formula": "Sr8Au2N", "space_group": "C2/m", "property": "magnetic ground state among collinear orders", "method": {"name": "r²SCAN+rVV10", "program": "dft", "known_error": "On metals with no moment on V to Ni or in an f shell in our tests, it told rightly whether a magnet has a net moment or is an antiferromagnet in 4 of 7, gave moments to 7 of 18 that have no magnetic order, and made weak magnets' moments several times too large. Its competing phases and elements may have used any of our builds. Put on one zero, their energies agreed within 0.13 meV per atom in nine of ten, but about one magnetic run in fifty ended in another state."}, "notes": ["The values with spin–orbit coupling rest on a further run, with no atom moved and the spins started along c. All the others leave it out."], "caution": "Some of these results are doubtful; see the notes after them.", "values": {"magnetic_order": "ferromagnetic", "kind_of_order_is_decided_in_this_method": false, "net_moment_μB_per_formula_unit": 0.84, "magnetisation_T": 0.023, "spin_polarisation_at_fermi_level_percent": -9, "with_spin_orbit": {"net_spin_moment_μB_per_formula_unit": 0.85}, "without_it_on_the_same_k_points": {"net_spin_moment_μB_per_formula_unit": 0.97}, "list_of_orders": [{"order": "parallel spins", "energy_meV_per_magnetic_atom": 0}, {"order": "no moments", "energy_meV_per_magnetic_atom": 22}]}, "structure": {"cell": {"a": 14.392, "b": 7.476, "c": 7.945, "beta": 90.05}, "sites": [["Sr", "4i", 0.1843, 0, 0.096], ["Sr", "4i", 0.3028, 0, 0.5925], ["Sr", "8j", 0.034, 0.2343, 0.7732], ["Au", "4i", 0.1029, 0, 0.4612], ["N", "2a", 0, 0, 0]], "relaxed_in": "r²SCAN+rVV10", "starting_structure": "a calculated one from the Alexandria database"}, "ground_state": {"method": "r²SCAN+rVV10", "program": "dft", "energy_above_hull_meV_per_atom": 71}, "notes_on_the_results": {"notes": ["By their coarse meshes of k-points, the list's energies can be several meV off.", "The polarisation is averaged over about 0.1 eV, and is negative since it favours the minority spin.", "The magnetic order is undecided, since no order with opposed spins was tried. The values are for parallel spins. The moment lies between the atoms. DFT often gives a metal weak moments that the real one lacks, so this one's may not be real.", "This is the lowest state found from two collinear starts. The list's distances and energies, per magnetic atom, are from rougher runs with fewer k-points, on the structure relaxed from parallel spins. With the two compared states relaxed and with the full k-points, the best other state lies 23 meV per magnetic atom higher. Most of the moment lies outside the spheres of the atoms that count as magnetic, so these energies aren't couplings between those atoms' spins. The atoms that count as magnetic here are 1/4 of the Sr and all of the N."]}}